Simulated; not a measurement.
{"formula": "Y3SnN", "space_group": "Pm-3m", "property": "optical response and colour of a metal", "method": {"name": "r²SCAN", "program": "dft", "known_error": "In our tests on 21 metals, its reflectance near 633 nm missed the measured one by 4 percentage points in the median, but by 19 to 28 in copper, TiN and AuAl₂, and in an earlier test by 38 in VN."}, "notes": ["The spectrum is that of independent particles, without local fields or spin–orbit coupling. The free electrons' damping isn't calculated, but taken as 0.1 eV. The transitions between bands are smeared by 0.1 eV, and their lifetimes, which would smooth peaks and dips, are left out.", "A reflectance is a flat surface's at normal incidence, and the colour is that of its mirror reflection in daylight. They and ε are means over polarisations. The film is free-standing and has that mean ε, and the sunlight is AM1.5G. The sphere is far smaller than the wavelength, and a value for a range is a mean over photon energy. The dip is the lowest clear local minimum from 390 to 750 nm, and its place is only rough.", "The lowest plasmon is taken as the first energy at which ε₁ rises through zero with an ε₂ under 2, or under 5 if that zero is sharp. The strongest peak of energy loss can lie far higher."], "structure": {"cell": {"a": 4.791}, "sites": [["Y", "3c", 0, 0.5, 0.5], ["Sn", "1a", 0, 0, 0], ["N", "1b", 0.5, 0.5, 0.5]], "relaxed_in": "r²SCAN", "starting_structure": "a calculated one from the Alexandria database"}, "values": {"unscreened_plasma_energy_of_free_electrons_eV": 4.18, "lowest_plasmon_eV": 0.79, "interband_onset_eV": null, "width_of_clear_window_above_plasmon_eV": 0.0, "reflectance_percent": {"450 nm": 40, "550 nm": 24, "633 nm": 42, "650 nm": 44}, "permittivity_at_633_nm": {"ε1": -0.95, "ε2": 8.3}, "dip_in_reflectance": {"wavelength_nm": 550, "reflectance_percent": 24}, "interband_ε2": {"0.5 eV": 1.9, "0.75 eV": 0.67, "1 eV": 19, "1.25 eV": 30, "1.5 eV": 19, "2 eV": 7.5, "3 eV": 14, "5 eV": 7.5}, "plasmonic_quality_−ε1/ε2_at_633_nm": 0.11, "colour_CIELAB": {"L*": 62, "a*": 16, "b*": -12, "C*": 20}, "sunlight_absorbed_by_an_opaque_piece_percent": 52, "daylight_through_a_10_nm_film_percent": 53, "absorption_of_a_small_sphere_in_water_um2_per_um3": {"400 to 700 nm": 16, "700 to 1350 nm": 7.1}, "mean_interband_ε2_from_800_to_2500_nm": 15}, "ground_state": {"method": "r²SCAN", "program": "dft", "energy_above_hull_meV_per_atom": 44, "magnetic_order": "none"}, "notes_on_the_results": {"notes": ["With the transitions between bands, the lowest plasmon lies at 0.79 eV, where the mean ε₁ rises through zero and ε₂, with the free electrons' part, is 4.9. With such a loss a zero counts only if its width is under a fifth of its energy, and this one's width is 0.08 eV, which depends on the assumed damping.", "Up to 8 eV, the mean ε₂ of the transitions between bands has local peaks of 32 at 1.2 eV, 16 at 3.4 eV and 11 at 4.6 eV. It is already over 1 at 0.3 eV, the lowest energy that is looked at, so no onset is given. It is over 1 at the plasmon, so no clear window, in which it would stay under 1, opens there.", "Between 0.5 and 5 eV, a small sphere of it in water absorbs with its most prominent peak at 0.76 eV, where its cross-section for each volume is 17 μm² per μm³ and ε is −3.8 + 4.7i. By 5 eV that cross-section has risen further, to 61. The sphere's plasmon needs ε₁ near −3.5 and a small ε₂."]}, "run_times": {"this_property": ["r²SCAN single point with independent-particle optics (5 atoms, 9×9×9 k-mesh, 77 bands, k·p interpolation between the k-points): 22 s on 4 vCPUs (AMD EPYC)."]}}